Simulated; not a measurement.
{"formula": "LaCoRhGa2", "space_group": "P2_1/m", "property": "magnetic ground state among collinear orders", "method": {"name": "r²SCAN", "program": "dft", "known_error": "On metals of V to Ni other than oxides and halides in our tests, it told rightly whether a magnet has a net moment or is an antiferromagnet in 82 of 96, made strong magnets' net moments 14% too large on average, and gave moments to 13 of 22 that have no magnetic order. Its competing phases and elements may have used any of our builds. Put on one zero, their energies agreed within 0.13 meV per atom in nine of ten, but about one magnetic run in fifty ended in another state."}, "notes": ["The moments are spins alone, and a site's is that within a sphere whose radius is about 0.4 of its atom's shortest bond.", "r²SCAN puts the magnetic metals Cr, Fe and Co too low in energy beside many of their compounds, so one that has been made can seem unstable, most of all where that element is among its competing phases.", "Plain r²SCAN's moments in the antiferromagnetic metals that we tested were about right where the measured ones are large, but 1 to 2 μB too high where those are about 2 μB or less. Plain r²SCAN also gives moments, small or large, to many metals that have no magnetic order."], "caution": "Some of these results are doubtful; see the notes after them.", "structure": {"cell": {"a": 4.426, "b": 4.315, "c": 9.445, "beta": 90.32}, "sites": [["La", "2e", 0.2335, 0.25, 0.2586], ["Co", "2e", 0.1813, 0.25, 0.8959], ["Rh", "2e", 0.7472, 0.25, 0.5013], ["Ga", "2e", 0.2495, 0.25, 0.636], ["Ga", "2e", 0.6974, 0.25, 0.9979]], "relaxed_in": "r²SCAN", "starting_structure": "a calculated one from the Open Quantum Materials Database"}, "values": {"magnetic_order": "antiferromagnetic", "kind_of_order_is_decided_in_this_method": true, "net_moment_μB_per_formula_unit": 0.0, "site_moments_μB": {"La": [0.04, -0.04], "Co": [1.19, -1.19]}, "list_of_orders_from_another_structure_or_filling": [{"order": "the ground state's order (spins opposed in all of the Co–Co pairs at 3.80 Å, none at 4.30 Å and all at 8.01 Å)", "energy_meV_per_magnetic_atom": -20}, {"order": "spins opposed in half of the Co–Co pairs at 3.80 Å, half at 4.30 Å and half at 8.01 Å", "energy_meV_per_magnetic_atom": -18.1}, {"order": "spins opposed in all of the Co–Co pairs at 3.80 Å, none at 4.30 Å and none at 8.01 Å (0.9 μB on Co)", "energy_meV_per_magnetic_atom": -9.2}, {"order": "spins opposed in half of the Co–Co pairs at 3.80 Å, all at 4.30 Å and half at 8.01 Å", "energy_meV_per_magnetic_atom": -5.7}, {"order": "parallel spins (0.7 μB on Co)", "energy_meV_per_magnetic_atom": 0}]}, "ground_state": {"method": "r²SCAN", "program": "dft", "energy_above_hull_meV_per_atom": 113}, "notes_on_the_results": {"notes": ["By their coarse meshes of k-points, the list's energies can be several meV off.", "The runs in the list of orders had another structure, spin state or filling of the orbitals than the ground state, so their energies don't measure the coupling of its spins.", "The crystal's relaxation began in space group P4/nmm with 10 atoms in the primitive cell, and didn't keep that symmetry.", "Spins are opposed in all of the Co–Co pairs at 3.34 Å and in all at 4.05 Å. The spins form alternating (010) layers, 2.2 Å apart. In the usual tetragonal axes of the undistorted crystal, they are (100) layers.", "This is the lowest state found from seven collinear starts. The list's distances and energies, per Co, are from rougher runs with fewer k-points, on the structure to which parallel spins first relaxed. With the two compared states relaxed and with the full k-points, this state lies 10.8 meV per Co below parallel spins. The list leaves out further states, from −3.0 up.", "Parallel spins gain 52 meV per Co by a distortion that changes the crystal's symmetry, to which an opposed order led, and the comparison allows for that."]}}